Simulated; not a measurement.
{"property": "binding of a point defect to a dislocation", "host": "Ge", "host_structure": "diamond-cubic", "dislocation": "90° Shockley partial", "burgers_vector": "1/6⟨112⟩, 2.32 Å long", "line": "⟨110⟩", "glide_plane": "{111}", "form": "glide set, with the double-period reconstruction", "defect": "Co in place of Ge", "series": ["Substitutes for Ge, and its vacancy, at the 90° Shockley partial (double period) in Ge, by defect", "Co in place of Ge at the dislocations of Ge, by dislocation", "Substitutional Co at the 90° Shockley partial (double period) in diamond-cubic elements, by host"], "definition": "The defect's energy in the perfect crystal less that at its best place found at the core, each over the same cell without it, so that a positive value means attraction. The defect is defined by the atoms added and removed, and may take any shape. The main value has the Fermi level at the middle of each method's own gap, and on each side the charge that HSE06 makes stable there, among those found. The cores' own bands keep their filling.", "cell": "A periodic cell of 576 atoms, 16.1 Å long along the line, has two straight dislocations of opposite sign, joined by a ribbon of intrinsic stacking fault. Each lies 20 Å from the nearest other, and the cell was strained to cancel its mean stress, except along the line. One dislocation takes the defect.", "method": "Plane-wave PAW DFT in our DFT code, at 0 K, with no vibrations or spin–orbit coupling. Every run has a cutoff of 330 eV (the middle of its fade, and below the program's default for many elements), with our DFT code's larger frozen core for Ge, and Gaussian smearing of 0.01 eV. r²SCAN relaxed the structures, at its own lattice. The values in HSE06 and a dielectric-dependent r²SCAN hybrid (5.6% exact exchange, which is 1/ε∞ in r²SCAN) are single points on those. Each supercell's energy follows our DFT code's search for lower electronic states, magnetic ones included. The reference is a perfect supercell of 576 atoms with the same length along the line. Forces are under 0.02 eV/Å, at the k-point (¼, ¼, ¼). Charged cells have Kumagai and Oba's correction, with r²SCAN's static permittivity (a mean of 17.7), and the two cells are aligned by the potential at the atoms farthest from the cores. A charge counts only where our own test finds its carriers bound to the defect, and not spread through the cell or along a core. A carrier that only a hybrid's own relaxation would trap is missed.", "search": "At the core the learned potential PET-OMat made 79 relaxations, from unlike sites and from random leaps. At each charge of the main search another learned potential relaxed 59 starts. DFT relaxed 23 structures: the lowest of those and some sites picked for their strain or bonding, and at other charges its own lowest and some with a bond opened, and some for their likeness to the crystal's best. The perfect crystal was searched likewise, with 6 in DFT.", "known_errors": "This kind of calculation missed its small check against measurements. In Si, r²SCAN binds neutral O 44% and neutral B 90% more strongly than measured, and neutral Au 53% more weakly, though measurements average over sites. A weaker check of sites, mostly against images of nitride alloys, passed with 9 of 10: in eight cases in GaN, AlN and diamond (four from one experiment) r²SCAN puts the solute on the observed side of the core, as its size alone would, and in GaN it picks the dislocation that gathers more Al, but not the one that gathers more Mg. Binding energies in other hosts, and the charge levels, are unchecked. In 15 repeats, a cell with 1.8 times the atoms changed r²SCAN's binding by 0.025 eV (3%) on average, and by up to 0.08 eV (20%) for a charged dopant in GaAs. In 5, a longer line changed it by 0.016 eV (1%) on average. In 29 random cases, two searches from different seeds, one twice as wide and neither with exchanges of atoms, gave main values within 0.05 eV in 25. For a vacancy and an interstitial in SiC they differed by 0.6 and 0.7 eV (19 and 66%). In 6 cases the energy at some charge differed by over 0.1 eV, so the other charges and the levels are less sure. On 67 bindings in 14 semiconductors, r²SCAN in VASP differed by 0.024 eV (2%) on average, and at most by 0.18 eV (43%), for Cu in InP. That leaves out five in which VASP ended in another spin state, and those in which it gave no value. In 58 tests of r²SCAN, PBEsol and RPBE on small cells, these settings gave forces within 0.5% of those at 600 eV with the default cores.", "doubts": ["Some of these results are doubtful; see the notes after them."], "charge": {"at_the_core": -1, "in_the_perfect_crystal": -2}, "binding_energy_eV": {"r²SCAN": 0.71, "HSE06": 0.8, "dielectric-dependent r²SCAN hybrid": 0.75}, "agreement": "All find attraction. They span 0.09 eV, or 12% of their mean size.", "by_charge": {"+1": {"r²SCAN at the core": "leaves holes in a band", "r²SCAN in the perfect crystal": "leaves holes in a band"}, "0": {"r²SCAN at the core": "4 Ge at 2.31–2.42 Å, 1.0 μB, and metastable, as freeing carriers to a band gains 0.19 eV", "r²SCAN in the perfect crystal": "4 Ge at 2.31–2.32 Å, 1.0 μB"}, "−1": {"r²SCAN at the core": "4 Ge at 2.31–2.43 Å, 2.0 μB", "r²SCAN in the perfect crystal": "4 Ge at 2.32 Å, 2.0 μB", "binding_eV": {"r²SCAN": 0.64, "HSE06": 0.94}}, "−2": {"r²SCAN at the core": "4 Ge at 2.22–2.36 Å, 1.0 μB", "r²SCAN in the perfect crystal": "4 Ge at 2.32 Å, 3.0 μB", "binding_eV": {"r²SCAN": 0.64, "HSE06": 0.51}}}, "charge_levels": {"about": "Transitions between the charges that count, in eV above the perfect crystal's valence edge, so with no shallow, hydrogen-like ones. HSE06 has only the charges that r²SCAN makes stable in or near its gap, at the core or in the crystal. The core's are given only within the window in which the clean core stays neutral, as judged by the clean array's bands and by opening a bond to trap two carriers.", "r²SCAN": {"crystal's_gap": 0.34, "in_the_perfect_crystal": {"0/−1": 0.12, "−1/−2": 0.24}, "window": [0.02, 0.24], "at_the_core": "none found", "binding_eV_with_the_Fermi_level_at_the_window's_ends": [0.55, 0.64]}, "HSE06": {"crystal's_gap": 0.77, "in_the_perfect_crystal": {"0/−1": 0.11, "−1/−2": 0.25}, "window": [0.04, 0.61], "at_the_core": "none found", "binding_eV_with_the_Fermi_level_at_the_window's_ends": [0.86, 0.58]}}, "by_place": {"about": "r²SCAN's binding at each unlike place that it relaxed, with the charge 0 there and in the perfect crystal. It leaves out 7 where the defect didn't hold that charge or the other dislocation changed, which may be lower.", "columns": ["x from the core's middle (Å)", "y", "the clean site's volume (% over the crystal's)", "nearest atoms", "binding (eV)"], "rows": [[0.8, -0.6, 0.6, "4 Ge at 2.31–2.42 Å", 0.34], [-2.2, -3.8, -5.8, "4 Ge at 2.27–2.29 Å", 0.1], [-9.2, 9.4, 0.2, "4 Ge at 2.31–2.32 Å", 0.03, "between the dislocations"]]}, "structures_in_r²SCAN": {"about": "Of the main states. Atoms are given in Å from the guest, with z along the line, and at the core y normal to {111}. The crystal's nearest neighbours are 2.46 Å apart. A Löwdin charge depends on its basis, and suits only a comparison of the two places.", "clean_core": {"period_ang": 8.03, "in_8.03_ang_of_line": {"rings_of_3_4_5_or_7_atoms": {"5": 4, "7": 8}, "atoms_without_their_four_usual_neighbours": {}}, "shortest_and_longest_bonds_ang": {"Ge–Ge": [2.4, 2.58]}, "least_and_greatest_bond_angle_deg": [94, 134]}, "at_the_core": {"ang_from_the_core's_middle": 0.7, "side": "level with its middle", "clean_site's_Voronoi_volume_percent_over_the_crystal's": 2.6, "clean_site's_neighbours": {"Ge": 4}, "electron's_potential_energy_at_the_clean_site_over_the_far_atoms'_eV": 0.01, "nearest_atoms": "4 Ge at 2.31–2.43 Å", "ang_off_its_site": 0.25, "host_atoms_that_moved_over_0.3_bonds": 0, "Lowdin_charge_e": 0.76, "moment_added_to_the_cell_muB": 2.0, "guest's_Hirshfeld_moment_muB": 1.8, "charge_correction_eV": 0.04, "atoms": ["Co 0.00 0.00 0.00", "Ge -0.84 -0.80 -2.00", "Ge 0.18 -0.81 2.22", "Ge -0.57 2.27 -0.47", "Ge 2.19 -0.86 -0.58", "Ge -3.26 -0.86 -0.74", "Ge -0.45 -3.17 1.62", "Ge 1.77 3.26 -0.53", "Ge 3.52 0.03 1.33", "Ge -1.80 3.27 1.47", "Ge -0.54 -3.24 -2.41", "Ge -1.28 0.04 3.94", "Ge 2.43 -0.94 3.28", "Ge 0.54 -4.13 -0.41", "Ge 3.24 0.00 -2.65", "Ge 3.06 2.48 1.46", "Ge 2.78 -3.25 -0.53", "Ge -0.73 2.46 3.57"]}, "in_the_perfect_crystal": {"nearest_atoms": "4 Ge at 2.32 Å", "ang_off_its_site": 0.0, "host_atoms_that_moved_over_0.3_bonds": 0, "Lowdin_charge_e": 0.74, "moment_added_to_the_cell_muB": 3.0, "guest's_Hirshfeld_moment_muB": 1.98, "charge_correction_eV": 0.16, "atoms": ["Co 0.00 0.00 0.00", "Ge 1.09 -0.77 1.89", "Ge 1.09 -0.77 -1.89", "Ge 0.00 2.32 0.00", "Ge -2.19 -0.77 0.00", "Ge 0.03 -0.02 -3.98", "Ge 0.03 -0.02 3.98", "Ge 2.27 3.27 0.00", "Ge -3.46 -0.02 -1.97", "Ge -1.13 3.27 -1.97", "Ge -1.13 3.27 1.97", "Ge -2.33 -3.23 0.00", "Ge -3.46 -0.02 1.97", "Ge 3.43 -0.02 2.02", "Ge 3.43 -0.02 -2.02", "Ge 1.17 -3.23 -2.02", "Ge 1.17 -3.23 2.02"]}}, "notes_on_the_results": {"doubts": ["Our DFT code warned of gap_may_close in HSE06 and the dielectric-dependent r²SCAN hybrid."]}, "run_times": ["r²SCAN relaxation of the host alone in the dipole's cell, with a search for lower electronic states, in our DFT code (576 atoms): 376 s on 32 vCPUs (AMD EPYC).", "a search of a defect's sites and shapes, with the learned potential PET-OMat, 2 runs (576 atoms): 156 to 188 s each on 16 vCPUs (AMD EPYC).", "r²SCAN relaxation of the defect in the dipole's cell, with a search for lower electronic states, in our DFT code, 23 runs (576 atoms): 874 to 4,671 s each on 32 vCPUs (AMD EPYC, Intel Xeon).", "relaxations with a learned potential, and not DFT, 7 runs (576 atoms): 5 to 14 s each on one shared H100.", "HSE06 single point of the defect in the dipole's cell, with a search for lower electronic states, in our DFT code, 3 runs (576 atoms): 211 to 262 s each on one H100.", "HSE06 single point of the host alone in the dipole's cell, with a search for lower electronic states, in our DFT code (576 atoms): 48 s on one H200.", "r²SCAN relaxation of carriers that the clean core traps, in the dipole's cell, with a search for lower electronic states, in our DFT code, 2 runs (576 atoms): 417 to 443 s each on 32 vCPUs (AMD EPYC).", "dielectric-dependent r²SCAN hybrid single point of the defect in the dipole's cell, with a search for lower electronic states, in our DFT code (576 atoms): 288 s on one H200.", "dielectric-dependent r²SCAN hybrid single point of the host alone in the dipole's cell, with a search for lower electronic states, in our DFT code (576 atoms): 61 s on one H200.", "r²SCAN relaxation of the host alone in the perfect supercell, with a search for lower electronic states, in our DFT code (576 atoms): 359 s on 32 vCPUs (AMD EPYC).", "r²SCAN relaxation of the defect in the perfect supercell, with a search for lower electronic states, in our DFT code, 6 runs (576 atoms): 711 to 2,166 s each on 32 vCPUs (AMD EPYC).", "HSE06 single point of the defect in the perfect supercell, with a search for lower electronic states, in our DFT code, 3 runs (576 atoms): 65 to 76 s each on one H200.", "HSE06 single point of the host alone in the perfect supercell, with a search for lower electronic states, in our DFT code (576 atoms): 46 s on one H200.", "dielectric-dependent r²SCAN hybrid single point of the defect in the perfect supercell, with a search for lower electronic states, in our DFT code (576 atoms): 87 s on one H200.", "dielectric-dependent r²SCAN hybrid single point of the host alone in the perfect supercell, with a search for lower electronic states, in our DFT code (576 atoms): 62 s on one H200.", "HSE06 single point of the defect in the dipole's cell, with a search for lower electronic states, in our DFT code (576 atoms): 74 s on one H200."]}